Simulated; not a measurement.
{"formula": "LiBe4P3", "space_group": "R-3m", "property": "relaxed structure and formation energy", "method": {"name": "r²SCAN", "program": "dft", "known_error": "On compounds other than oxides and halides in our tests, it missed measured formation enthalpies by 0.06 eV per atom and volumes by 1.6% on average. Its competing phases and elements may have used any of our builds. Put on one zero, their energies agreed within 0.13 meV per atom in nine of ten, but about one magnetic run in fifty ended in another state."}, "notes": ["A learned potential took the relaxation's first steps, and DFT finished it. No distortion of lower symmetry was looked for, except any that an order of spins or orbitals brings, so the crystal may be unstable against one.", "The hull is built from a list of measured and predicted phases of these elements, in the same method. Most of those were relaxed by a learned potential and then loosely by DFT, which in a few left the potential's cell as it was.", "A label such as Be1 counts that element's sites, in the structure's order.", "The formation energy is relative to bcc Li, hcp Be and black P (measured enthalpies usually start from red P or else from white P, which lies higher).", "Our list of phases has no other structure of this formula, so none was compared."], "structure": {"cell": {"a": 3.614, "c": 28.302}, "sites": [["Li", "3a", 0, 0, 0], ["Be", "6c", 0, 0, 0.1989], ["Be", "6c", 0, 0, 0.41], ["P", "3b", 0, 0, 0.5], ["P", "6c", 0, 0, 0.2727]], "relaxed_in": "r²SCAN", "before_relaxation": {"source": "a calculated one, made by putting other elements into a structure from the Materials Project or the Crystallography Open Database and relaxing it with the learned potential PET-OMat", "space_group": "R-3m", "cell": {"a": 3.617, "c": 28.181}, "sites": [["Li", "3a", 0, 0, 0], ["Be", "6c", 0, 0, 0.1991], ["Be", "6c", 0, 0, 0.4109], ["P", "3b", 0, 0, 0.5], ["P", "6c", 0, 0, 0.273]]}}, "values": {"formation_energy_eV_per_atom": -0.441, "energy_above_hull_meV_per_atom": 15, "cohesive_energy_eV_per_atom": 3.81, "band_gap_eV": 1.1, "gap_is_direct": false, "least_direct_gap_eV": 2.36, "density_g_per_cm3": 2.12, "volume_Å3_per_atom": 13.34, "magnetic_order": "none", "dimensions_of_bonding": 3, "is_polar": false, "nearest_neighbours_Å": {"Be–P": 2.09, "Li–P": 2.7}, "neighbours": {"Li": "6 P at 2.70 Å [LiP₆ octahedron, angles 84 to 96°]", "Be1": "4 P (1 at 2.09 and 3 at 2.28 Å) [BeP₄ tetrahedron, angles 105 to 114°]", "Be2": "4 P (3 at 2.14 and 1 at 2.55 Å) [BeP₄ tetrahedron, uneven bonds, angles 102 to 116°]", "P1": "8 Be (6 at 2.28 and 2 at 2.55 Å)", "P2": "4 Be (1 at 2.09 and 3 at 2.14 Å) and 3 Li at 2.70 Å"}, "shortest_distances_of_other_pairs_Å": {"Be–Be": 2.65, "Li–Be": 3.01, "Li–Li": 3.61}, "lowest_mixture_of_other_formulas": [{"formula": "Be3P2", "space_group": "P4_2/nmc", "share_of_atoms": 0.625, "formation_energy_eV_per_atom": -0.331, "structure_is_by_analogy": true}, {"formula": "LiBeP", "space_group": "P4/nmm", "share_of_atoms": 0.375, "formation_energy_eV_per_atom": -0.666, "structure_is_from": "the Materials Project"}], "energy_above_that_mixture_meV_per_atom": 15}, "notes_on_the_results": {"notes": ["Through its 6 P, Li shares edges with 6 Li and 6 Be, and corners with 12 Be. Through its 4 P, Be1 shares edges with 6 Be, and corners with 3 Li and 12 Be (Be–P–Be 105 to 180°). Through its 4 P, Be2 shares edges with 3 Li and 3 Be, and corners with 3 Li and 10 Be (Be–P–Be 114 to 180°).", "No moments survive from a start with parallel spins.", "The band gap is indirect, from Γ to the zone-boundary point k = (0, 0.5, 1). The least direct gap lies at a point near k = (0, 0.19, 0.19). Here k is in the reciprocal axes of the conventional cell.", "At its size, the gap in r²SCAN is typically 20 to 40% too narrow, by our tests, and can be under half the real one."]}, "run_times": {"relaxation_and_ground_state": ["The learned potential PET-MAD, first guess at the structure, which DFT may not use (8 atoms): 9 s on 4 vCPUs (AMD EPYC).", "r²SCAN single point, 2 runs (8 atoms): 6 s (100 k-points, spin-polarised) and 6 s (432 k-points) on 4 vCPUs (Intel Xeon 6975P-C).", "r²SCAN relaxation (8 atoms, 169 k-points, 6 steps): 4 s on 4 vCPUs (Intel Xeon 6975P-C).", "r²SCAN single point with band energies, 4 runs (8 atoms, 100 k-points): from 5 s (bands at 80 k-points) to 12 s (bands at 12 k-points) on 4 vCPUs, summing to 30 s.", "Together these used 3.7 vCPU-minutes."]}}